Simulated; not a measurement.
{"formula": "Sc3HfBi4", "space_group": "Cmmm", "property": "Bader charges", "method": {"name": "r²SCAN+rVV10, with Bader's analysis of the density", "program": "our DFT code", "known_error": "In our tests on over 100 crystals, our DFT code's and VASP's mean charges of an element differed by 0.01 e in the median, and by about 0.3 e at most, in perchlorates, where our DFT code's match a calculation with all the electrons."}, "notes": ["A Bader charge is not an oxidation state: in a salt it's usually smaller, and in an alloy it also counts how the atoms share the space.", "Our own script averages the atoms' charges, and gives any maximum of the density on a bond between two like atoms of a non-metal or metalloid to those atoms.", "Electrons between the atoms, as in an electride, count as an atom's unless the density has a maximum there.", "The values leave out spin–orbit coupling."], "structure": {"cell": {"a": 8.437, "b": 11.917, "c": 4.208}, "sites": [["Sc", "2a", 0, 0, 0], ["Sc", "4f", 0.25, 0.25, 0.5], ["Hf", "2b", 0.5, 0, 0], ["Bi", "4h", 0.2508, 0, 0.5], ["Bi", "4i", 0, 0.2505, 0]], "relaxed_in": "r²SCAN+rVV10", "starting_structure": "a calculated one from the Alexandria database"}, "values": {"mean_charges_e": {"Sc": 1.53, "Hf": 1.54, "Bi": -1.53}, "mean_basin_volumes_Å3": {"Sc": 12.7, "Hf": 17.1, "Bi": 39.1}}, "ground_state": {"method": "r²SCAN+rVV10", "program": "our DFT code", "energy_above_hull_meV_per_atom": 50, "magnetic_order": "none"}, "run_times": {"this_property": ["Our DFT code, r²SCAN+rVV10 single point with Bader charges (8 atoms, 432 k-points): 14 s on 16 vCPUs (AMD EPYC)."]}}